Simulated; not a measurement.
{"formula": "CoGa2O4", "space_group": "Imma", "property": "a magnetic insulator's quasiparticle gap, and each spin's band edges", "method": {"name": "spin-polarised G₀W₀, starting from the crystal as relaxed in r²SCAN+U (U = 2.3 eV on Co)", "program": "VASP 6.6.1; our DFT code", "settings": {"start": "r²SCAN+U"}, "as_run": ["The shifts are those of like states in PBEsol+U, at the edges' k-points and others near them in energy. They are found in a fixed potential, so any reordering of the d orbitals is left out."], "by_quantity": ["band gap, least direct gap: G₀W₀ from r²SCAN+U", "band gap: G₀W₀ from r²SCAN+U with spin–orbit coupling"], "spin_orbit_shift_from": {"band gap": "PBEsol+U"}, "in_general": "One step of many-body perturbation theory corrects each spin's band edges, in the ground state's magnetic order. Multiplets and phonons are left out, as is spin–orbit coupling unless named. Against 15 magnets' measured, mostly optical gaps, G₀W₀ from r²SCAN missed by 0.35 eV on average. From HSE06 it was near for Mn²⁺, and otherwise 0.8–1.8 eV too wide. In one more, nearly gapless in r²SCAN, both were far too narrow. VASP calculates every self-energy. Our own scripts extrapolate its results in mesh and basis, carry the basis's effect from state to state by a fit, interpolate between k-points, and add spin–orbit shifts from r²SCAN+U, or else PBEsol+U.", "caveats": ["In tests on several magnets, a second GW code with other pseudopotentials gave gaps up to 0.6 eV wider or narrower, which the stated numerical error doesn't cover.", "The real crystal is a cubic spinel with somewhat over half its Co on octahedral sites, mixed with Ga, and the rest on tetrahedral ones. This is an ordered model with all of it on octahedral sites, in Imma, whose a and b axes lie at 45° to the cube's."]}, "notes": ["G₀W₀ from r²SCAN+U, by VASP, on its structure and magnetic order from r²SCAN+U, with the screening's full dependence on frequency and without spin–orbit coupling or phonons. The start has a U of 2.3 eV on Co, on which the result depends. G₀W₀'s self-energy takes that term's place."], "caution": "Some of these results are doubtful; see the notes after them.", "values": {"band_gap_by_G₀W₀_from_r²SCAN+U_in_eV": 2.69, "least_direct_gap_within_one_spin_by_G₀W₀_from_r²SCAN+U_in_eV": 2.69, "splitting_of_the_conduction_edge_between_the_spins_by_G₀W₀_from_r²SCAN+U_in_eV": 0, "splitting_of_the_valence_edge_between_the_spins_by_G₀W₀_from_r²SCAN+U_in_eV": 0, "edges_in_opposite_spins_by_G₀W₀_from_r²SCAN+U": false, "band_gap_of_the_r²SCAN+U_run_from_which_G₀W₀_starts_in_eV": 1.51, "margin_from_the_conduction_edge_up_to_the_lowest_empty_d_level_by_G₀W₀_from_r²SCAN+U_in_eV": 2.42, "band_gap_by_G₀W₀_from_r²SCAN+U_with_spin–orbit_coupling_in_eV": 2.68, "splitting_of_the_conduction_edge_between_the_spins_by_G₀W₀_from_r²SCAN+U_with_spin–orbit_coupling_in_eV": 0, "margin_from_the_conduction_edge_up_to_the_lowest_empty_d_level_by_G₀W₀_from_r²SCAN+U_with_spin–orbit_coupling_in_eV": 2.42}, "structure": {"cell": {"a": 5.794, "b": 5.935, "c": 8.356}, "sites": [["Co", "4c", 0.25, 0.25, 0.25], ["Ga", "4a", 0, 0, 0], ["Ga", "4e", 0, 0.25, 0.6345], ["O", "8h", 0, 0.0043, 0.235], ["O", "8i", 0.2349, 0.25, 0.9978]], "relaxed_in": "r²SCAN+U (U = 2.3 eV on Co)", "starting_structure": "a calculated one from the Alexandria database"}, "notes_on_the_results": {"notes": ["Band gap by G₀W₀: 2.69 eV, direct. That is in the zone of the magnetic cell, which is twice as large as the crystal's primitive cell and folds its bands. Other k-points, in another valley or along a flat band, lie so near an edge in energy that whether the gap is direct is too close to tell.", "By their charge within the atoms' spheres, the states at the top are 63% Co d and 28% O p, and those at the bottom 28% Ga s and 24% O s. At the k-points that were calculated, the lowest empty level with 35% or more of its charge in d orbitals lies 2.42 eV above the bottom. It has 60% in them, with most on Co. In r²SCAN+U that margin is 1.76 eV. In these runs r²SCAN+U's own gap is 1.51 eV. The electrons' permittivity ε∞, in the RPA on r²SCAN+U's orbitals, is 4.0 on the finest mesh. The quasiparticles' weights Z are 0.75 at the top and 0.83 at the bottom.", "Convergence: meshes of 2, 8 and 12 k-points, with the screening and the empty bands cut off at 100 eV, put the two edge states 2.44 eV apart. Extrapolating the mesh changes that by +0.01 eV, and extrapolating the basis by +0.24 eV. These steps are numerical, and only their sum is G₀W₀'s gap. The basis's effect was found on a coarse mesh, in the chemical cell with parallel spins, with cutoffs of up to 380 eV, and carried to these states by a fit on their orbitals. The gap's numerical error is about ±0.20 eV, mostly from the basis.", "With spin–orbit coupling and the spins along c, the gap is 2.68 eV and the lowest empty d level lies 2.42 eV above the bottom. The shifts are those of like states in PBEsol+U, at the edges' k-points and others near them in energy. They are found in a fixed potential, so any reordering of the d orbitals is left out. Self-consistent r²SCAN+U was tried first, but didn't finish, or didn't reach this state or find its like levels."], "on_the_method": {"caveats": ["Its least direct gap is in the zone of its magnetic cell, which is larger than the crystal's primitive cell and folds its bands, so an indirect gap can appear direct.", "The gap's numerical error is about ±0.20 eV, mostly from the basis."], "uncertainty_of_the_calculation": {"band gap": "0.2 eV"}}}, "run_times": {"this_calculation": ["Our DFT code, r²SCAN+U single point with band energies (28 atoms, 150 k-points, bands at 4 k-points, spin-polarised): 67 s on 16 vCPUs (Intel Xeon)."]}}